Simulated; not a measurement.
{"material": "amorphous Sn₀.₈Al₀.₂O₁.₉ on Si₃Ge", "family": "amorphous insulators on silicon, germanium and other cubic channels", "design": {"channel": "Si3Ge", "host": "Sn", "guest": "Al", "share": 0.2, "nitrogen": 0}, "what": "one cell of amorphous Sn₀.₈Al₀.₂O₁.₉", "formula": "Al8Sn32O76", "method": "Quenched from the melt with the learned potential PET-MAD, which also gave the vibrations, and relaxed with its cell in r²SCAN (our DFT code). The gap with vibrations is from one snapshot, so its difference from the gap at rest is noisy. A gap is at Γ. It passes over one filled level for every 20 anions, and up to as many empty ones that are spread over fewer than ten atoms. The optical permittivity is from r²SCAN in VASP.", "check_against_measurements": {"summary": "This method failed its check, against internal photoemission from one group on 12 channels and photoemission from seven groups on silicon. Between channels, a change in the insulator's conduction edge over the channel's valence edge was 0.68 eV off (root mean square), where 0.5 was allowed and predicting no change gives 0.70. A change of insulator was 0.69 eV off for electrons, against 0.64, and 0.87 for holes, against 0.92. Without silica, both were about twice as far off as predicting no change. Against internal photoemission, the conduction edges of insulators other than silica lay 0.5 eV too low on silicon, on average, and 0.5 eV too high on germanium. Barriers for holes were 0.7 eV too high on average, and Al₂O₃'s and HfO₂'s on silicon 0.9 to 2.3 eV too high. Nine of the alloy channels weren't compared, SiGe among them. The channel's gap, which the barrier for electrons subtracts, is unchecked, as are the density, the permittivity and the bonds.", "properties": {}}, "caveats": ["By our own rule, a cell is partly crystallised if its cations' strongest Bragg peak is over half a perfect crystal's. Glassy ones have 0.15 to 0.4 of it, and some lie between.", "The hybrid's gaps of these glasses can miss those of real films by about 2 eV either way. Silica's is 9.9 eV against a measured 8.9 (Afanas'ev and Stesmans, 2000)."], "quench_ps": 13.8, "partly_crystallised": false, "density_g_cm3": 5.467, "optical_permittivity_zz": 3.737, "gap_ev": {"r2scan": 1.625, "hse06": 2.657, "dielectric_dependent_pbe0": 3.559, "dielectric_dependent_pbe0_with_vibrations": 3.462}, "cations": {"Al": {"anions_around": 4.25, "median_bond_angstrom": 1.769}, "Sn": {"anions_around": 5.625, "median_bond_angstrom": 2.066}}, "largest_force_left_ev_angstrom": 0.039, "structure_from_learned_potential": {"lattice_angstrom": [[11.76, 0.0, 0.0], [0.0, 11.76, 0.0], [0.0, 0.0, 11.76]], "sites_fractional": [["Al", 0.4539, 0.6307, 0.8904], ["O", 0.0568, 0.4912, 0.9601], ["O", 0.5861, 0.099, 0.3895], ["O", 0.3773, 0.0106, 0.7975], ["O", 0.2615, 0.1187, 0.4094], ["O", 0.7545, 0.9668, 0.0453], ["Sn", 0.6886, 0.9394, 0.884], ["Al", 0.8708, 0.6682, 0.2749], ["O", 0.4159, 0.774, 0.8501], ["Sn", 0.788, 0.8908, 0.3481], ["O", 0.9934, 0.2671, 0.8883], ["O", 0.7991, 0.775, 0.1969], ["Sn", 0.8817, 0.5476, 0.63], ["Sn", 0.1443, 0.4925, 0.81], ["O", 0.9184, 0.7787, 0.369], ["O", 0.4025, 0.5786, 0.7559], ["O", 0.7865, 0.2714, 0.7908], ["Sn", 0.5032, 0.9605, 0.6721], ["O", 0.1852, 0.6584, 0.7898], ["O", 0.3497, 0.2915, 0.5869], ["Sn", 0.659, 0.8191, 0.1096], ["Al", 0.3914, 0.1715, 0.1304], ["O", 0.7649, 0.485, 0.7781], ["O", 0.016, 0.1987, 0.1885], ["Al", 0.4991, 0.3858, 0.2541], ["Sn", 0.8973, 0.1368, 0.7995], ["O", 0.9176, 0.8981, 0.5626], ["O", 0.979, 0.6009, 0.1926], ["O", 0.3744, 0.5967, 0.006], ["O", 0.4904, 0.2865, 0.1268], ["O", 0.2163, 0.9076, 0.9402], ["O", 0.7263, 0.1634, 0.2046], ["O", 0.8019, 0.6911, 0.6942], ["O", 0.1213, 0.8991, 0.4941], ["Sn", 0.6737, 0.3603, 0.6929], ["Sn", 0.4206, 0.0567, 0.382], ["O", 0.3985, 0.8933, 0.3905], ["O", 0.7121, 0.8125, 0.4755], ["O", 0.2199, 0.8593, 0.7105], ["Sn", 0.0761, 0.1717, 0.0195], ["Sn", 0.2557, 0.8123, 0.4084], ["O", 0.2911, 0.6984, 0.2768], ["Sn", 0.7378, 0.4294, 0.3788], ["O", 0.9426, 0.0729, 0.9584], ["O", 0.8241, 0.344, 0.0377], ["O", 0.3517, 0.8329, 0.1014], ["Sn", 0.2012, 0.0158, 0.7951], ["Al", 0.0101, 0.7923, 0.4855], ["O", 0.6361, 0.8407, 0.7478], ["O", 0.0079, 0.8137, 0.0817], ["Al", 0.615, 0.0714, 0.2434], ["Sn", 0.3908, 0.9101, 0.9531], ["Sn", 0.7596, 0.8624, 0.6283], ["Sn", 0.7391, 0.6453, 0.854], ["O", 0.5847, 0.0539, 0.7975], ["Sn", 0.3316, 0.7274, 0.6986], ["O", 0.1874, 0.9165, 0.2721], ["O", 0.5555, 0.9105, 0.9951], ["Sn", 0.8895, 0.409, 0.8974], ["Sn", 0.9991, 0.6456, 0.0184], ["Sn", 0.5033, 0.1694, 0.8879], ["O", 0.2442, 0.1735, 0.1608], ["Sn", 0.0329, 0.0335, 0.5681], ["O", 0.986, 0.5107, 0.5063], ["O", 0.4083, 0.4977, 0.2298], ["O", 0.4218, 0.0776, 0.5613], ["O", 0.0251, 0.7015, 0.6104], ["O", 0.0401, 0.9659, 0.7492], ["O", 0.5247, 0.4318, 0.6265], ["O", 0.566, 0.6985, 0.169], ["O", 0.9365, 0.1512, 0.6373], ["O", 0.4651, 0.0699, 0.2144], ["O", 0.0899, 0.0141, 0.109], ["O", 0.7386, 0.7824, 0.952], ["O", 0.7993, 0.0573, 0.4234], ["O", 0.8478, 0.5705, 0.9674], ["Sn", 0.3762, 0.4113, 0.7186], ["O", 0.8945, 0.9918, 0.2437], ["O", 0.2711, 0.6856, 0.5389], ["Sn", 0.0697, 0.7872, 0.7532], ["Sn", 0.144, 0.0892, 0.2721], ["O", 0.9697, 0.733, 0.8717], ["O", 0.1099, 0.7026, 0.3974], ["O", 0.7924, 0.5785, 0.3542], ["O", 0.9804, 0.4732, 0.7535], ["O", 0.65, 0.9283, 0.2481], ["O", 0.7594, 0.4448, 0.5614], ["O", 0.1629, 0.6731, 0.0956], ["O", 0.5083, 0.3072, 0.7943], ["O", 0.5925, 0.5905, 0.8987], ["O", 0.4383, 0.8231, 0.6107], ["O", 0.5685, 0.4369, 0.399], ["O", 0.2134, 0.4731, 0.6455], ["O", 0.2689, 0.3851, 0.8448], ["Sn", 0.4092, 0.6479, 0.1586], ["Sn", 0.6781, 0.2895, 0.0939], ["O", 0.8128, 0.985, 0.7778], ["O", 0.4385, 0.2668, 0.3488], ["O", 0.0286, 0.1095, 0.4009], ["O", 0.6536, 0.3994, 0.2178], ["Sn", 0.8819, 0.1579, 0.3028], ["O", 0.834, 0.2938, 0.3842], ["Sn", 0.4957, 0.3209, 0.496], ["Sn", 0.1472, 0.5604, 0.5141], ["Sn", 0.9181, 0.9544, 0.0804], ["Al", 0.6833, 0.1103, 0.5019], ["O", 0.6365, 0.2404, 0.5652], ["O", 0.1867, 0.1477, 0.8972], ["O", 0.6526, 0.0002, 0.5936], ["O", 0.4007, 0.0969, 0.9984], ["Al", 0.2912, 0.1558, 0.5565], ["O", 0.1794, 0.4843, 0.3642], ["O", 0.6436, 0.1777, 0.9761], ["Sn", 0.1802, 0.8543, 0.1064], ["Sn", 0.1452, 0.6031, 0.254], ["O", 0.1826, 0.1031, 0.6397]]}, "structure_after_r2scan": {"lattice_angstrom": [[11.954, -0.145, -0.273], [-0.145, 11.464, 0.268], [-0.273, 0.268, 11.607]], "sites_fractional": [["Al", 0.4484, 0.6058, 0.903], ["O", 0.057, 0.5081, 0.9879], ["O", 0.589, 0.0883, 0.3803], ["O", 0.3866, 0.9969, 0.7963], ["O", 0.2616, 0.1366, 0.4046], ["O", 0.7635, 0.9684, 0.0197], ["Sn", 0.6843, 0.9284, 0.869], ["Al", 0.8765, 0.6694, 0.2781], ["O", 0.4178, 0.7575, 0.8594], ["Sn", 0.792, 0.8938, 0.3383], ["O", 0.036, 0.3126, 0.9073], ["O", 0.7987, 0.7715, 0.1918], ["Sn", 0.8921, 0.5563, 0.6323], ["Sn", 0.1374, 0.4763, 0.8417], ["O", 0.925, 0.788, 0.3627], ["O", 0.404, 0.5646, 0.7549], ["O", 0.8146, 0.238, 0.7926], ["Sn", 0.5086, 0.9609, 0.6579], ["O", 0.1811, 0.6487, 0.7978], ["O", 0.3432, 0.3326, 0.5544], ["Sn", 0.6585, 0.8122, 0.1033], ["Al", 0.3878, 0.1786, 0.1136], ["O", 0.7622, 0.4591, 0.8082], ["O", 0.0219, 0.2095, 0.1797], ["Al", 0.5002, 0.3882, 0.2608], ["Sn", 0.9138, 0.1019, 0.7751], ["O", 0.9212, 0.9009, 0.5551], ["O", 0.9806, 0.6014, 0.2035], ["O", 0.3673, 0.5894, 0.0194], ["O", 0.4835, 0.2979, 0.1262], ["O", 0.2207, 0.9063, 0.9422], ["O", 0.7051, 0.1661, 0.1804], ["O", 0.7926, 0.6808, 0.7014], ["O", 0.1269, 0.8988, 0.4968], ["Sn", 0.7071, 0.3351, 0.6997], ["Sn", 0.42, 0.081, 0.378], ["O", 0.3965, 0.9129, 0.4027], ["O", 0.7194, 0.8053, 0.4669], ["O", 0.2167, 0.8585, 0.7169], ["Sn", 0.1, 0.1862, 0.0144], ["Sn", 0.2614, 0.8161, 0.4214], ["O", 0.2944, 0.6994, 0.2965], ["Sn", 0.7384, 0.4282, 0.3823], ["O", 0.9565, 0.0913, 0.9437], ["O", 0.8156, 0.3313, 0.046], ["O", 0.3555, 0.832, 0.1128], ["Sn", 0.2124, 0.0217, 0.7889], ["Al", 0.0131, 0.7937, 0.4858], ["O", 0.6243, 0.834, 0.7338], ["O", 0.0086, 0.823, 0.095], ["Al", 0.6039, 0.0673, 0.2335], ["Sn", 0.3933, 0.8975, 0.9559], ["Sn", 0.762, 0.853, 0.6232], ["Sn", 0.7259, 0.6225, 0.8607], ["O", 0.5925, 0.0626, 0.7853], ["Sn", 0.3251, 0.7214, 0.7112], ["O", 0.1942, 0.926, 0.2755], ["O", 0.5584, 0.9138, 0.9883], ["Sn", 0.8986, 0.4126, 0.9234], ["Sn", 0.9953, 0.6587, 0.03], ["Sn", 0.4814, 0.1603, 0.8593], ["O", 0.2428, 0.1885, 0.1426], ["Sn", 0.0405, 0.038, 0.553], ["O", 0.9891, 0.5026, 0.5162], ["O", 0.4053, 0.4982, 0.2504], ["O", 0.4341, 0.1085, 0.5588], ["O", 0.0118, 0.7027, 0.6188], ["O", 0.0451, 0.9752, 0.7472], ["O", 0.5416, 0.3703, 0.6782], ["O", 0.5616, 0.6921, 0.1658], ["O", 0.9421, 0.1524, 0.6164], ["O", 0.4544, 0.0743, 0.2088], ["O", 0.0956, 0.0234, 0.1038], ["O", 0.7212, 0.7684, 0.9465], ["O", 0.8028, 0.0606, 0.4051], ["O", 0.8477, 0.5741, 0.9807], ["Sn", 0.3512, 0.3975, 0.7252], ["O", 0.8896, 0.0033, 0.2247], ["O", 0.2671, 0.6736, 0.5525], ["Sn", 0.0719, 0.7841, 0.7613], ["Sn", 0.1454, 0.1013, 0.2696], ["O", 0.9713, 0.7563, 0.883], ["O", 0.1099, 0.6996, 0.4067], ["O", 0.8017, 0.5806, 0.3671], ["O", 0.9746, 0.4915, 0.7747], ["O", 0.6521, 0.9259, 0.2334], ["O", 0.7721, 0.4428, 0.5732], ["O", 0.1639, 0.6837, 0.108], ["O", 0.3706, 0.2248, 0.748], ["O", 0.5852, 0.5631, 0.9162], ["O", 0.4145, 0.8303, 0.611], ["O", 0.5764, 0.4392, 0.4145], ["O", 0.1923, 0.4493, 0.6679], ["O", 0.2792, 0.3982, 0.8786], ["Sn", 0.4026, 0.651, 0.1703], ["Sn", 0.6555, 0.3075, 0.0798], ["O", 0.8165, 0.9554, 0.7672], ["O", 0.4534, 0.264, 0.3591], ["O", 0.0283, 0.1117, 0.3886], ["O", 0.6482, 0.4057, 0.2204], ["Sn", 0.8821, 0.1689, 0.2804], ["O", 0.8411, 0.3008, 0.3666], ["Sn", 0.5077, 0.3166, 0.5156], ["Sn", 0.1488, 0.5429, 0.5225], ["Sn", 0.924, 0.9663, 0.066], ["Al", 0.6934, 0.1073, 0.4862], ["O", 0.6621, 0.2374, 0.5526], ["O", 0.188, 0.1525, 0.8824], ["O", 0.6587, 0.9953, 0.5835], ["O", 0.4049, 0.0926, 0.9937], ["Al", 0.2982, 0.1807, 0.5564], ["O", 0.175, 0.4728, 0.3725], ["O", 0.5987, 0.2685, 0.9191], ["Sn", 0.1849, 0.864, 0.1126], ["Sn", 0.146, 0.6054, 0.266], ["O", 0.1906, 0.1072, 0.6274]]}, "run_times": ["r²SCAN and HSE06 on the channel's crystal in our DFT code (8 atoms): 120 s on 16 vCPUs (Intel Xeon).", "melt, quench and vibrations of the glass with PET-MAD, 6 runs (116 atoms): 1,803 to 2,078 s each on 4 vCPUs (AMD EPYC).", "r²SCAN relaxation of the glass in our DFT code, 6 runs (116 atoms): 131 to 1,586 s each on 16 vCPUs (AMD EPYC, Intel Xeon).", "levels of the glass in our DFT code, once with HSE06 and twice with dielectric-dependent PBE0, 6 runs (116 atoms): 427 to 1,094 s each on 16 vCPUs (AMD EPYC, Intel Xeon).", "melt and quench of the insulator on the channel with PET-MAD, 10 runs (220 atoms): 966 to 1,546 s each on 16 vCPUs (AMD EPYC).", "r²SCAN relaxation of the stack in our DFT code, 10 runs (220 atoms): 226 to 563 s each on 16 vCPUs (AMD EPYC, Intel Xeon)."]}